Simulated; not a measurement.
{"kind": "the pinning of a ferroelectric domain wall by a point defect", "material": "PbTiO₃", "phase": "the tetragonal perovskite (P4mm), whose non-polar parent is cubic", "condition": "on its own relaxed lattice", "wall": "head-to-tail 90° wall on (101)", "defect": "Al in place of Ti, with a charge of −1", "site": "at (0.5, 0.5, 0.5) of the non-polar parent's cell", "method": "Plane-wave PAW DFT at 0 K, with no applied field and no zero-point energy, in our DFT code, whose builds are named with the runs below. The main method is r²SCAN+rVV10, on whose forces the structures were relaxed. The periodic cell has 260 sites and two walls, and is 37 Å long. Its vectors are held at the clean cell's for each place. The defect repeats every 9.6 Å along the wall, one to 89 Å², and every energy is for that area. A uniform background balances its charge, with no correction. Its images make a charged sheet, whose field can attract a wall that is more polarisable than a domain. One wall was put at 7 places, 1.4 Å apart. At each, the defect began on its own site, wherever the switching had carried that, and its diffusion wasn't searched. Deep in a domain the defect lies 10.0 Å or more from either wall. Each time DFT relaxed it, the learned potential PET-MAD then relaxed 11 shaken copies, and DFT tried the lowest other forms that it found, and those from the wall's other places, if any. These walls slide easily, so each was held in place by one weighted sum of the polar shifts about it, with steps that PET-MAD proposed, and the barriers are read from those seven energies, which makes them lower bounds. At the lowest place the wall was then let go. The values in r²SCAN, PBEsol, LDA and HSE06 are single points on the main method's structures, which tend to agree better than separate relaxations would. In one test such points' barriers in the LDA and HSE06 changed by 15 mJ/m² with the cell's length, which is more than this wall's whole barrier, so those aren't given. Our DFT code's energies are on a shifted 2×2×1 k-mesh, at a cutoff of 540 eV (510 in HSE06). Its search for lower electronic states was on for each of those points, which were closed shells, without spin.", "numerical_checks": "For 55 cases in AlN, GaN and ZnO, a cell of 1.5 or 2 times the area, with longer columns, changed 54 bindings by 0.012 eV on average (7% of their mean size, and 0.15 eV at most, though some under 0.04 eV rose by half or more), and one by 0.22 eV, or 46% (GaN's N vacancy with a charge of +3, which took another form in the wider cell). But the barrier through the defect, less the clean wall's, fell in 46 of the 47 that have one, on average by about 100% of its mean size, and in nine enough to change its sign. For three defects in PbTiO₃, at 2.25 times the area, those two changes were 27% and 87%. For six at HfO₂'s Pbca wall, at twice the area, they were 7% and 104%, and for a charged vacancy the second changed sign. At another of HfO₂'s (010) walls three bindings fell by 8 to 38%, most for a charged vacancy that had held the wall partway through a step. So barriers, and such bindings, hold only for the cell that is named. Other walls of fluorites, and the niobates, hadn't been compared so. In 16 cases VASP's bindings on the same structures differed by 4% on average. Three times as many shaken copies changed none of 15 defects in AlN, HfO₂ and PbTiO₃ by over 1 meV, but shakes can miss a lower form altogether. Only fluorites can have had such starts, and the method says if they did. ", "series": ["The head-to-tail 90° wall on (101), in PbTiO₃, on its own relaxed lattice, with a defect at (0.5, 0.5, 0.5) of the non-polar parent's cell, in a supercell of 260 sites, changing the defect"], "lab_check": "No measured barrier or binding energy was found, nor any directly measured wall energy, so those are unchecked. The check on walls' widths was missed. In the main method PbTiO₃'s 90° wall has a width 2ξ of 3.5 Å, against 10 to 15 Å imaged at room temperature (65 to 77% less), and its energy of 70 mJ/m² is 40% above an estimate from those images (both as quoted in arXiv:cond-mat/0109257). Its 180° wall on SrTiO₃'s lattice goes from −90% to +90% in 1.4 cells, against 2 to 3 (arXiv:2209.01912). BaTiO₃'s 90° wall couldn't be compared, since its unstrained tetragonal phase is unstable at 0 K. PbTiO₃'s c/a is 1.086 in the main method and 1.167 in plain r²SCAN, against 1.064 at room temperature (2 and 10% more; doi:10.1107/S2052520616005114). Fe paired with an oxygen vacancy pins walls more than Nb does, as the hardening of PZT suggests (PMC5458888).", "doubts": ["Some of these results are doubtful; see the notes after them."], "frame": "The wall lies in the xy plane, with the domain A above it and B below, and a step moves it upwards, so that B grows. From the non-polar parent, A's cations are shifted against its anions towards +x, and B's towards −x, and at a 90° wall both towards +z as well. A row is a line of atoms along x.", "meanings": "The binding energy is how far the lowest of the wall's places lies below the defect deep in the domain that it prefers. It's about zero or negative for a defect that repels the wall. The highest climb is the largest rise from any place to a later one as the wall passes, where steps beyond those calculated are taken to have the clean barrier.", "binding_energy_eV": {"r²SCAN+rVV10": 0.102, "r²SCAN": 0.106, "PBEsol": 0.103, "LDA": 0.116, "HSE06": 0.128}, "energy_deep_in_B_less_that_deep_in_A_eV": {"r²SCAN+rVV10": 0.0, "r²SCAN": 0.001, "PBEsol": 0.002, "LDA": 0.006, "HSE06": 0.005}, "clean_wall's_barrier_eV": {"r²SCAN+rVV10": 0.043, "r²SCAN": 0.047, "PBEsol": 0.047}, "highest_climb_to_pass_the_defect_upwards_and_downwards_eV": {"r²SCAN+rVV10": [0.146, 0.145], "r²SCAN": [0.154, 0.153], "PBEsol": [0.152, 0.15]}, "as_the_wall_passes": {"states": ["defect deep in A", "wall 4.3 Å below the defect", "wall 2.9 Å below the defect", "wall 1.5 Å below the defect", "wall 0.1 Å below the defect", "wall 1.1 Å above the defect", "wall 2.7 Å above the defect", "wall 4.2 Å above the defect", "defect deep in B"], "energies_eV": {"r²SCAN+rVV10": [0.0, -0.044, -0.017, -0.047, -0.055, -0.102, 0.038, 0.044, 0.0], "r²SCAN": [0.0, -0.045, -0.014, -0.046, -0.054, -0.106, 0.043, 0.048, 0.001], "PBEsol": [0.0, -0.039, -0.014, -0.058, -0.065, -0.103, 0.044, 0.043, 0.002], "LDA": [0.0, -0.033, -0.028, -0.116, 0.06, 0.006], "HSE06": [0.0, -0.039, -0.027, -0.128, 0.059, 0.005]}}, "in_r²SCAN+rVV10": {"clean_wall_energy_mJ_per_m2": 69, "single_domain": {"lattice_Å": {"a": 3.875, "c": 4.21}, "change_of_polarisation_as_the_wall_passes_by_Berry_phases_µC_per_cm2": 142.2}, "deep_in_A": {"Al in place of Ti": {"distances_to_the_nearest_counter_ions_Å": [1.8, 1.92, 1.93, 1.93, 1.93, 2.56], "Bader_charge": 2.59}, "furthest_move_of_a_host_atom": "O, by 0.12 Å"}, "deep_in_B": {"Al in place of Ti": {"distances_to_the_nearest_counter_ions_Å": [1.8, 1.92, 1.93, 1.93, 1.93, 2.56], "Bader_charge": 2.59}, "furthest_move_of_a_host_atom": "O, by 0.12 Å"}, "at_the_lowest_of_the_wall's_places": {"Al in place of Ti": {"distances_to_the_nearest_counter_ions_Å": [1.83, 1.88, 1.93, 1.93, 1.94, 2.44], "Bader_charge": 2.59}, "furthest_move_of_a_host_atom": "Pb, by 0.11 Å"}}, "from_the_last_filled_level_to_the_first_empty_one_on_the_k-mesh_deep_in_A_deep_in_B_and_at_the_lowest_place_eV": {"r²SCAN+rVV10": [2.28, 2.28, 2.31], "HSE06": [3.17, 3.17, 3.21], "with_the_walls_and_no_defect": {"r²SCAN+rVV10": 2.36, "HSE06": 3.27}}, "structure_in_r²SCAN+rVV10": {"about": "The atoms within 3.9 Å of the defect at the lowest of the wall's places, in Å from it.", "atoms": ["Al 0.000 0.000 0.000", "O -1.373 0.000 1.215", "O 1.506 0.000 1.127", "O 0.193 -1.903 -0.245", "O 0.193 1.903 -0.245", "O -1.093 0.000 -1.607", "O 1.764 0.000 -1.690", "Pb 0.096 1.920 -2.671", "Pb 0.096 -1.920 -2.671", "Pb 2.719 -1.861 0.105", "Pb 2.719 1.861 0.105", "Pb -2.889 -1.931 0.122", "Pb -2.890 1.931 0.122", "Pb 0.408 1.905 2.914", "Pb 0.408 -1.905 2.914", "Ti -2.497 0.000 2.762", "Ti -2.631 0.000 -2.795", "Ti 0.044 3.844 0.036", "Ti 0.044 -3.844 0.036"]}, "notes_on_the_results": {"doubts": ["The potential steps by 0.14 V at the wall, and the periodic cell distorts that, which can move this charged defect's energies by about 0.07 eV."]}, "run_times": ["r²SCAN+rVV10 relaxation of the unit cell in our DFT code, with starts or steps proposed by the learned potential PET-MAD, and its Berry phases (5 atoms): 31 s on 8 vCPUs (AMD EPYC).", "r²SCAN+rVV10 relaxations and elastic bands of a clean wall in our DFT code, with starts or steps proposed by the learned potential PET-MAD (65 atoms): 1,743 s on 8 vCPUs (AMD EPYC).", "r²SCAN+rVV10 single points in our DFT code, with a search for lower electronic states (65 atoms): 338 s on 8 vCPUs (AMD EPYC).", "r²SCAN+rVV10 relaxations of the clean wall in the defect's cell, in our DFT code, with starts or steps proposed by the learned potential PET-MAD (260 atoms): 1,475 s on 32 vCPUs (AMD EPYC).", "r²SCAN+rVV10 relaxations of the defect with the wall at one place, in our DFT code, with starts or steps proposed by the learned potential PET-MAD, 10 runs (260 atoms): 400 to 4,014 s each on 16 vCPUs (AMD EPYC, AMD EPYC 9755, Intel Xeon, Intel Xeon Platinum 8259CL).", "r²SCAN+rVV10 relaxations in our DFT code, where the defect's forms at the wall's places differed, from each other's: 8 s on 16 vCPUs (Intel Xeon).", "r²SCAN+rVV10 single points in our DFT code, with a search for lower electronic states, 2 runs (260 atoms): 1,454 to 5,682 s each on 16 vCPUs (AMD EPYC, Intel Xeon).", "r²SCAN single points in our DFT code, with a search for lower electronic states, 2 runs (260 atoms): 1,357 to 5,628 s each on 16 vCPUs (AMD EPYC, Intel Xeon).", "PBEsol single points in our DFT code, with a search for lower electronic states, 2 runs (260 atoms): 357 to 2,236 s each on 16 vCPUs (AMD EPYC, Intel Xeon).", "LDA single points in our DFT code, with a search for lower electronic states, 2 runs (260 atoms): 306 to 852 s each on 16 vCPUs (AMD EPYC, Intel Xeon).", "HSE06 single points in our DFT code, with a search for lower electronic states (260 atoms): 188 s on one H200.", "HSE06 single points in our DFT code, with a search for lower electronic states (260 atoms): 348 s on one H100."]}